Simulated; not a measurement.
{"formula": "K2Ti2Sn2O7", "space_group": "P-3m1", "property": "refractive index and optical absorption", "method": {"name": "r²SCAN by independent particles, moved to HSE06's gap, without excitons, local fields, phonons or spin–orbit coupling", "program": "dft", "known_error": "In our tests on 54 crystals with direct gaps over 1.2 eV, it missed the refractive index measured below the gap by 3% on average, while Abbe numbers were about a quarter too high, and absorption near the edge was often only half the measured."}, "notes": ["The onsets share the error of HSE06's gap. In our tests on 25 oxides of early transition metals to which it gave 2 to 4 eV, HSE06 missed the measured gap, mostly an edge of absorption, by 0.4 eV on average, and was usually too wide.", "The remaining notes are on the crystal's structure and ground state.", "The gap in r²SCAN is typically 20 to 30% too narrow, by our tests."], "caution": "Some of these results are doubtful; see the notes after them.", "values": {"refractive_index_at_long_wavelengths": 1.96, "electronic_permittivity": 3.86, "refractive_index_at_589_nm": 2.05, "refractive_index_at_589_nm_by_polarisation": {"across c": 2.1, "along c": 1.92}, "birefringence_at_long_wavelengths": 0.136, "birefringence_at_589_nm": 0.182, "abbe_number": 15, "onset_of_direct_absorption_at_1_per_μm_eV": 3.43, "onset_above_band_gap_eV": 0.21, "onset_of_direct_absorption_at_10_per_μm_eV": 3.74, "direct_absorption_at_589_nm_per_μm": 0, "efficiency_of_an_ideal_solar_cell_0.5_μm_thick_by_direct_absorption_percent": 1.4}, "structure": {"cell": {"a": 5.888, "c": 7.884}, "sites": [["K", "2d", "1/3", "2/3", 0.4079], ["Ti", "2c", 0, 0, 0.231], ["Sn", "2d", "1/3", "2/3", 0.857], ["O", "1a", 0, 0, 0], ["O", "6i", 0.1694, 0.8306, 0.6999]], "relaxed_in": "r²SCAN", "starting_structure": "a guess, made by putting other elements into another crystal's structure, and relaxing or resizing it with learned potentials"}, "ground_state": {"method": "r²SCAN", "program": "dft", "energy_above_hull_meV_per_atom": 0, "magnetic_order": "none"}, "notes_on_the_results": {"notes": ["Every transition is moved up by 0.65 eV, which makes the least direct gap 3.43 eV, as in HSE06. The band gap in HSE06 is 3.21 eV, and without phonons nothing is absorbed between the two.", "The transition across r²SCAN's least direct gap, at Γ, is allowed: its Kane energy 2|p|²/m is 3.13 eV, as a mean over polarisations (4.7 across c and 0.00 along c). That is summed over the 2 transitions within about 0.03 eV of the lowest.", "Some polarisation reaches 1 per μm at 3.43 eV, and at 4.43 eV all of them do, a spread of 1.00 eV. By axis, it is first reached at 3.43 eV across c and 4.43 eV along c.", "Up to 10 eV, the mean ε₂, smoothed by 0.1 eV, has peaks of 3.3 at 4.9 eV, 3.5 at 6.0 eV and 5.1 at 8.2 eV.", "Spin–orbit coupling, which is left out, narrows the least direct gap by 0.07 eV, and may move the onsets by as much."]}, "run_times": {"this_property": ["HSE06 single point with band energies (13 atoms, 48 k-points, bands at 4 k-points): 36 s on 16 vCPUs (Intel Xeon).", "r²SCAN single point with independent-particle optics (13 atoms, 100 k-points, 114 bands, k·p interpolation between the k-points): 55 s on 4 vCPUs (Intel Xeon).", "r²SCAN single point with independent-particle optics (13 atoms, 100 k-points, 1 k-point for the optics, 34 empty bands): 16 s on 4 vCPUs (Intel Xeon).", "Together these used 14 vCPU-minutes."]}}